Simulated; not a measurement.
{"formula": "Cs2KPmCl6", "space_group": "P2_1/c", "property": "electric field gradients and quadrupole couplings", "method": {"name": "r²SCAN+rVV10", "program": "our DFT code", "known_error": "In our tests on 74 crystals, 83 quadrupole couplings of various elements lay typically 10% from the measured ones, and within 25% four times in five, though small ones can be far off."}, "notes": ["The gradients are for atoms at rest. Vzz is the tensor's principal value of largest size. A coupling is the size of eQVzz/h, for the isotope's tabulated quadrupole moment Q (Stone, IAEA, INDC(NDS)-0833, 2021). A site's number counts its element's sites in the structure's order.", "Any hyperfine field from the 4f moments of Pm is left out.", "The remaining notes are on the crystal's structure and ground state.", "Pm is calculated as trivalent, with its 4f electrons held in the core, so their moment and levels are left out. Its PAW file is pslibrary's, regenerated with an added f projector that was set by agreement with VASP.", "The gap in r²SCAN+rVV10 is usually too narrow, but the 4f levels that are left out, above all Pr's and Tb's, can really lie inside a wide gap, and make the real one narrower still."], "caution": "Some of these results are doubtful; see the notes after them.", "values": {"sites": {"Cs": {"Vzz_1e21_V_per_m2": 2.65, "asymmetry": 0.8, "isotope": "133Cs", "quadrupole_coupling_size_MHz": 0.22, "highest_NQR_line_MHz": 0.044}, "K": {"Vzz_1e21_V_per_m2": -0.25, "asymmetry": 0.82, "isotope": "39K", "quadrupole_coupling_size_MHz": 0.361, "highest_NQR_line_MHz": 0.199}, "Pm": {"Vzz_1e21_V_per_m2": null}, "Cl1": {"Vzz_1e21_V_per_m2": 2.24, "asymmetry": 0.45, "Vzz_axis": "towards a neighbouring Pm", "isotope": "35Cl", "quadrupole_coupling_size_MHz": 4.42, "highest_NQR_line_MHz": 2.28}, "Cl2": {"Vzz_1e21_V_per_m2": 2.47, "asymmetry": 0.48, "Vzz_axis": "towards a neighbouring Pm", "isotope": "35Cl", "quadrupole_coupling_size_MHz": 4.88, "highest_NQR_line_MHz": 2.53}, "Cl3": {"Vzz_1e21_V_per_m2": 2.26, "asymmetry": 0.23, "Vzz_axis": "towards a neighbouring Pm", "isotope": "35Cl", "quadrupole_coupling_size_MHz": 4.46, "highest_NQR_line_MHz": 2.25}}}, "structure": {"cell": {"a": 7.722, "b": 8.034, "c": 13.579, "beta": 124.34}, "sites": [["Cs", "4e", 0.2344, 0.0561, 0.7505], ["K", "2a", 0, 0, 0], ["Pm", "2d", 0.5, 0, 0.5], ["Cl", "4e", 0.1776, 0.1871, 0.4652], ["Cl", "4e", 0.2793, 0.7176, 0.4647], ["Cl", "4e", 0.3316, 0.013, 0.2631]], "relaxed_in": "r²SCAN+rVV10", "starting_structure": "a calculated one from the Alexandria database"}, "ground_state": {"method": "r²SCAN+rVV10", "program": "our DFT code", "energy_above_hull_meV_per_atom": 10, "magnetic_order_without_4f_moments": "none"}, "notes_on_the_results": {"notes": ["In 10²¹ V/m², Vzz comes out as +0.9 (asymmetry 0.50) at Pm. That isn't given as a value, since the 4f electrons are frozen as a round shell, which leaves out their own gradient.", "By Löwdin's projections, Cl1's p orbital along the axis of Vzz holds 1.81 electrons, and the two across it 1.86 each on average; Cl2's p orbital along the axis of Vzz holds 1.81 electrons, and the two across it 1.87 each on average; Cl3's p orbital along the axis of Vzz holds 1.81 electrons, and the two across it 1.86 each on average. These counts move charge from anions to cations, so they compare only between sites with like neighbours, and to about 0.03 electron. In our tests an imbalance of under 0.2 electron followed the gradient poorly.", "Where the asymmetry is near 1, Vzz's sign and axis say little.", "The remaining notes are on the crystal's structure and ground state.", "Learned potentials relaxed some other structures of this formula and put them higher, and DFT didn't calculate them, so one may still be lower."]}, "run_times": {"this_property": ["Our DFT code, r²SCAN+rVV10 single point with electric field gradients (20 atoms, 60 k-points): 11 s on 16 vCPUs (AMD EPYC).", "Our DFT code, r²SCAN+rVV10 single point (20 atoms, 60 k-points): 34 s on 16 vCPUs (Intel Xeon).", "Together these used 12 vCPU-minutes."]}}